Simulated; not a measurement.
{"formula": "MnPt2Zn", "space_group": "I4/mmm", "property": "magnetocrystalline anisotropy and orbital moments", "method": {"name": "r²SCAN with spin–orbit coupling, in the projected form, by second variation, summed by tetrahedra", "program": "dft", "known_error": "On 20 ferromagnetic metals in our tests, given their measured structures and orders, it had the measured easy direction for 16 and the anisotropy constant within a factor of two for 10, but another order can reverse its sign. r²SCAN has no unique form for spins that can tilt. On 60 random magnets with small cells, in the DFT code but with smearing, older PAW data and coarser k-meshes, the spin–orbit part in its multicollinear form, which we trust less, differed from the projected form's by a median of 21%, and had the other sign for 6. In the projected form, second variation came within 10% of self-consistent runs for 56 of the 58 of those that had both."}, "notes": ["With so heavy an element, second variation can be a third off a self-consistent result.", "The anisotropy is for 0 K, and includes the dipolar energy. We haven't tested the orbital moments against measurements.", "The remaining notes are on the crystal's structure and ground state.", "r²SCAN can give a metal moments that are too large, or that the real one lacks, and can choose the wrong order."], "values": {"anisotropy_constant_MJ_per_m3": 5.78, "anisotropy_energy_meV_per_magnetic_atom": 2.1, "easy_axis": "c", "direction_is_clear_of_the_k_point_error": true, "orbital_moments_μB": {"spins along c": {"Mn": 0.037}, "spins along a": {"Mn": 0.032}}}, "structure": {"cell": {"a": 4.033, "c": 7.105}, "sites": [["Mn", "2a", 0, 0, 0], ["Pt", "4d", 0, 0.5, 0.25], ["Zn", "2b", 0, 0, 0.5]], "relaxed_in": "r²SCAN", "starting_structure": "a calculated one from the Open Quantum Materials Database"}, "ground_state": {"method": "r²SCAN", "program": "dft", "energy_above_hull_meV_per_atom": 0, "magnetic_order": "antiferromagnetic"}, "notes_on_the_results": {"notes": ["In the calculated order, spins are parallel out to 4.03 Å, and opposed in all of the Mn–Mn pairs at 4.56 Å and in none at 5.70 Å. The real crystal's pattern can be another.", "Spin–orbit coupling is added to the collinear state by second variation. In r²SCAN the spin moments within atomic spheres are Mn ±4.02 μB.", "The easy axis is c. Spins at right angles to it, along a, cost 2.09 meV per magnetic atom more, so K = 5.78 MJ/m³, to within about 0.16 from the k-points and how they are summed.", "In meV per magnetic atom, the energy along a less that along c is made of +2.12 from spin–orbit coupling in second variation with smearing, +0.04 from removing the smearing and −0.07 from the dipolar fields between the atoms (without a sample's shape). Half the change in each element's spin–orbit energy is Mn −0.41, Pt +2.52, Zn −0.02. That splits what two elements cause together equally between them, and would add up to the first part if second order were exact.", "Orbital moments are means over a site's atoms, projected on orthogonalised (Löwdin) atomic orbitals, in second variation, and positive where parallel to the atom's spin.", "The dipolar part is summed over the spin density of the run without spin–orbit coupling. It leaves out each atom's field on itself, taking an atom to be all the points that lie nearest to it.", "In its projected form, r²SCAN sees the spin density only along the direction that is being tested, so a tilt of the spins away from that direction has no exchange field.", "The finest k-mesh has 11,664 points. The directions' energies are summed on it by tetrahedra, which have no smearing but converge more slowly with the k-mesh. The density, the spin and orbital moments and the elements' shares have a Gaussian smearing of 0.1 eV. The PAW data and the cutoff, of 627 eV, are the defaults of the DFT code."]}, "run_times": {"this_property": ["r²SCAN single point (8 atoms, 432 k-points, spin-polarised): 16 s on 4 vCPUs (Intel Xeon).", "NumPy and SciPy, dipolar sum over the spin density: 4 s on 4 vCPUs (Intel Xeon).", "r²SCAN single point with force-theorem magnetic anisotropy, continued from the converged state, 2 runs (8 atoms, 432 k-points, spin-polarised): 3.3 min (3,456-point k-mesh for the non-self-consistent bands) and 7.2 min (11,664-point k-mesh for the non-self-consistent bands) on 4 vCPUs (Intel Xeon).", "Together these used 43 vCPU-minutes."]}}